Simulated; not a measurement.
{"formula": "CaPb5Te6", "space_group": "C2/m", "property": "electric field gradients and quadrupole couplings", "method": {"name": "r²SCAN+rVV10", "program": "dft", "known_error": "In our tests on 74 crystals, 83 quadrupole couplings of various elements lay typically 10% from the measured ones, and within 25% four times in five, though small ones can be far off."}, "notes": ["The gradients are for atoms at rest. Vzz is the tensor's principal value of largest size. A coupling is the size of eQVzz/h, for the isotope's tabulated quadrupole moment Q (Stone, IAEA, INDC(NDS)-0833, 2021). A site's number counts its element's sites in the structure's order.", "Spin–orbit coupling is left out, which can move the gradients at and beside Pb and Te. In our tests it moved some heavy elements' by next to nothing, and Bi's in Bi₂Se₃ by over half.", "We haven't compared a gradient at Pb1, Pb2 and Pb3 with measurement, so the known error doesn't cover it.", "The remaining notes are on the crystal's structure and ground state.", "Without spin–orbit coupling, the gap in r²SCAN+rVV10 of a compound of Pb, Bi or Po can be far wider than the real one, as it is in PbTe and Bi₂Te₃.", "With spin–orbit coupling a gap in r²SCAN+rVV10 is usually too narrow, so it needn't be nearer the real one than the gap without."], "structure": {"cell": {"a": 7.927, "b": 13.734, "c": 7.929, "beta": 109.45}, "sites": [["Ca", "2a", 0, 0, 0], ["Pb", "2d", 0, 0.5, 0.5], ["Pb", "4g", 0, 0.333, 0], ["Pb", "4h", 0, 0.1669, 0.5], ["Te", "4i", 0.2463, 0, 0.7519], ["Te", "8j", 0.2467, 0.1645, 0.2466]], "relaxed_in": "r²SCAN+rVV10", "starting_structure": "a calculated one from the Alexandria database"}, "values": {"sites": {"Ca": {"Vzz_1e21_V_per_m2": 0.047, "asymmetry": 0.04, "Vzz_axis": "towards a neighbouring Te", "isotope": "43Ca", "quadrupole_coupling_size_MHz": 0.046, "highest_NQR_line_MHz": 0.01}, "Pb1": {"Vzz_1e21_V_per_m2": 6.02, "asymmetry": 0.36}, "Pb2": {"Vzz_1e21_V_per_m2": -1.08, "asymmetry": 0.27}, "Pb3": {"Vzz_1e21_V_per_m2": -3.07, "asymmetry": 0.05}, "Te1": {"Vzz_1e21_V_per_m2": -11.1, "asymmetry": 0.03}, "Te2": {"Vzz_1e21_V_per_m2": -11.3, "asymmetry": 0.04}}}, "ground_state": {"method": "r²SCAN+rVV10", "program": "dft", "energy_above_hull_meV_per_atom": 9, "magnetic_order": "none"}, "run_times": {"this_property": ["r²SCAN+rVV10 single point with electric field gradients (12 atoms, 96 k-points): 18 s on 16 vCPUs (Intel Xeon)."]}}